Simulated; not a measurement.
{"formula": "AcCl3", "space_group": "P6_3/m", "property": "point defect", "of": {"defect": "Zr on Ac's site"}, "method": {"name": "HSE06 supercell at one k-point, with the atoms held where r²SCAN+rVV10 left them after a search in PBEsol, and corrected for its size", "program": "VASP 6.6.1, with our DFT code for the band gap and the permittivities, and pydefect 0.10.1 for the correction", "known_error": "Twenty donors' levels were 0.13 eV from measured ones on average, but the eight deeper than 0.1 eV were 0.3 off and the worst 1.2."}, "notes": ["Charges from +2 to −3 were calculated, in a supercell of 48 atoms whose images lie 11.9 Å apart. There, at one mean-value k-point, away from Γ, VASP relaxed 26 defect structures with PBEsol, and then, with r²SCAN+rVV10, the best at each charge that the defect held. A relaxation stops, often at its first step in the second functional, once it is predicted to gain under 4 meV more in the first or 8 meV in the second, and that gain is counted. One that runs out of steps may have up to 50 meV left. The size correction (after Kumagai and Oba) uses a static permittivity of 7.0 to 9.3 by axis.", "Each charge's spin was chosen at a k-point that splits degenerate levels, and in PBEsol unless another came close there, so a higher one may be the true one. Only the nearest neighbours are listed, so longer bonds may be left out.", "The remaining notes are on the crystal's structure and ground state.", "The gap of a halide in r²SCAN+rVV10 is typically 25 to 35% too narrow, by our tests."], "caution": "Some of these results are doubtful; see the notes after them.", "values": {"host_band_gap_eV": 6.37, "stable_charges": [1, 0, -1, -2], "transition_levels": [{"charges": "+1/0", "above_valence_band_eV": 3.34, "below_conduction_band_eV": 3.03}, {"charges": "0/-1", "above_valence_band_eV": 4.99, "below_conduction_band_eV": 1.38}, {"charges": "-1/-2", "above_valence_band_eV": 6.07, "below_conduction_band_eV": 0.3}]}, "structure": {"cell": {"a": 7.615, "c": 4.553}, "sites": [["Ac", "2c", "1/3", "2/3", 0.25], ["Cl", "6h", 0.3861, 0.0867, 0.25]], "relaxed_in": "r²SCAN+rVV10", "starting_structure": "a measured one from the Crystallography Open Database"}, "ground_state": {"method": "r²SCAN+rVV10", "program": "our DFT code", "energy_above_hull_meV_per_atom": 0, "magnetic_order": "none"}, "notes_on_the_results": {"notes": ["VASP then ran HSE06 on six of the defect's structures and on the perfect cell, with the atoms held. Those are the states that were stable in r²SCAN or might become so, with any other spin that lay lowest in PBEsol but that neither of the two could hold, and the hybrid hasn't tested any other charge. The valence-band top is the perfect cell's highest level, moved by r²SCAN's step from its k-point to the true top, and the gap of 6.4 eV is HSE06's by our DFT code. These values leave out spin–orbit coupling, which narrows the ground state's gap by 0.05 eV.", "As the Fermi level rises through the gap, the defect's charge goes from +1 to 0, then −1, then −2. (+1/0) lies 3.34 eV above the valence-band top and 3.03 eV below the conduction-band bottom. (0/−1) lies 4.99 eV above the valence-band top and 1.38 eV below the conduction-band bottom. (−1/−2) lies 6.07 eV above the valence-band top and 0.30 eV below the conduction-band bottom.", "Counting from the valence-band top, the study from r²SCAN+rVV10's energies, in the same gap, has (+1/0) at 3.47 eV; (0/−1) at 5.01 eV; (−1/−2) at 6.01 eV.", "At a charge of +1, it has 9 Cl at 2.73 to 2.78 Å, where Ac had 9 Cl at 3.02 to 3.04 Å. At a charge of 0, with one unpaired electron and 95% of the atoms' spin on one Zr, it has 8 Cl at 2.71 to 2.83 Å, where Ac had 9 Cl at 3.02 to 3.04 Å (of which 1 Cl is now 3.73 Å away), and lies 0.4 Å off the site. At a charge of −1, with two unpaired electrons and 96% of the atoms' spin on one Zr, it has 7 Cl at 2.67 to 3.24 Å, where Ac had 9 Cl at 3.02 to 3.04 Å (of which 2 Cl are now 3.66 to 3.70 Å away), and lies 0.6 Å off the site. At a charge of −2, with three unpaired electrons and 87% of the atoms' spin on one Zr, it has 6 Cl at 2.71 to 2.89 Å, where Ac had 9 Cl at 3.02 to 3.04 Å (of which 3 Cl are now 4.09 Å away), and lies 1.1 Å off the site.", "Where Zr has a partly filled d or f shell, its levels are less sure, since its structures and spins come from semilocal functionals, and a hybrid too can misplace such a shell. That near the conduction-band bottom, and at so high a charge, (−1/−2) may not lie in the gap at all, given the error of the correction for the cell's size.", "HSE06 often makes so wide a gap too narrow, by a few tenths of an eV or, in the widest, by over 2 eV, so levels may lie further from one edge or both than is given, and one just inside the true gap may be missed.", "The remaining notes are on the crystal's structure and ground state.", "Learned potentials relaxed some other structures of this formula and put them higher, and DFT didn't calculate them, so one may still be lower."]}, "run_times": {"this_property": ["Our DFT code, r²SCAN single point, 2 runs (8 atoms): 4 s (45 k-points) and 9 s (200 k-points) on 4 vCPUs (AMD EPYC).", "Our DFT code, r²SCAN single point with band energies, 3 runs (8 atoms): from 4 s (45 k-points, bands at 11 k-points) to 10 s (112 k-points, bands at 4 k-points) on 4 vCPUs (AMD EPYC), summing to 23 s.", "Our DFT code, HSE06 single point with band energies (8 atoms, 36 k-points, bands at 1 k-point): 40 s on 16 vCPUs (AMD EPYC).", "Our DFT code, r²SCAN DFPT Γ-point phonons, permittivity and Born charges with their ground state (8 atoms, 45 k-points, 96-point k-mesh for the field's response in a reduced basis, 640-point k-mesh for the sum of the electric susceptibility): 2.0 min on 16 vCPUs (AMD EPYC).", "pydefect, finite-size charge corrections, 33 runs: 2 to 3 s each on 4 vCPUs (Intel Xeon), summing to 68 s.", "Its runs, timed or not, include those on the perfect crystal, and the semilocal search for the defect's structures."]}}